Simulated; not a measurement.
{"formula": "Sc2NiPdSb2", "space_group": "Pm", "property": "effective masses", "method": {"name": "r²SCAN without spin–orbit coupling or phonons, as the bare bands' conductivity masses, averaged over each edge's carriers at 300 K", "program": "The DFT code and BoltzTraP2 26.3.1", "known_error": "We have no test on the edges of a gap that may lie between d levels, whose masses depend strongly on the functional."}, "notes": ["A carrier's mass is the harmonic mean over directions.", "The distance to the next band is the least at one k-point, among the states within 0.1 eV of the edge.", "Spin–orbit coupling on its heavy atoms can change the masses markedly.", "Coordinates of k are in the reciprocal axes of the conventional cell."], "caution": "The crystal's structure or ground state is in some doubt; see the notes after the results.", "values": {"electron_mass_mₑ": 0.88, "electron_masses_by_direction_mₑ": {"at 22° from the normal to the bc plane": 0.59, "along b": 1.1, "at 3° from [10−1]": 1.2}, "electron_density_of_states_mass_mₑ": 0.95, "effective_density_of_conduction_states_at_300_K_per_cm3": 2.3e+19, "conduction_bottom_at": "zone-boundary point k = (0.5, 0.5, −0.5)", "distance_to_the_next_conduction_band_eV": 0.14, "hole_mass_mₑ": 0.4, "hole_masses_by_direction_mₑ": {"along b": 0.29, "normal to the bc plane": 0.37, "along c": 0.74}, "hole_density_of_states_mass_mₑ": 0.72, "effective_density_of_valence_states_at_300_K_per_cm3": 1.5e+19, "valence_top_at": "Γ", "distance_to_the_next_valence_band_eV": 0.0}, "structure": {"cell": {"a": 7.622, "b": 4.387, "c": 14.574, "beta": 99.81}, "sites": [["Sc", "1a", 0, 0, 0], ["Sc", "1a", 0.2441, 0, 0.751], ["Sc", "1a", 0.4924, 0, 0.502], ["Sc", "1a", 0.7467, 0, 0.2447], ["Sc", "1b", 0.0031, 0.5, 0.5034], ["Sc", "1b", 0.2461, 0.5, 0.2447], ["Sc", "1b", 0.5013, 0.5, 0.0024], ["Sc", "1b", 0.7577, 0.5, 0.7551], ["Ni", "1a", 0.1854, 0, 0.5652], ["Ni", "1a", 0.6874, 0, 0.0619], ["Ni", "1a", 0.9401, 0, 0.8156], ["Ni", "1b", 0.1864, 0.5, 0.0612], ["Pd", "1a", 0.4327, 0, 0.3095], ["Pd", "1b", 0.4369, 0.5, 0.8143], ["Pd", "1b", 0.6864, 0.5, 0.566], ["Pd", "1b", 0.9363, 0.5, 0.3103], ["Sb", "1a", 0.1238, 0, 0.3809], ["Sb", "1a", 0.3713, 0, 0.1183], ["Sb", "1a", 0.6349, 0, 0.879], ["Sb", "1a", 0.8832, 0, 0.631], ["Sb", "1b", 0.119, 0.5, 0.8784], ["Sb", "1b", 0.3644, 0.5, 0.6245], ["Sb", "1b", 0.6236, 0.5, 0.3756], ["Sb", "1b", 0.8731, 0.5, 0.1191]], "relaxed_in": "r²SCAN", "starting_structure": "a calculated one from the Open Quantum Materials Database"}, "ground_state": {"method": "r²SCAN", "program": "dft", "energy_above_hull_meV_per_atom": 11, "magnetic_order": "none"}, "notes_on_the_results": {"notes": ["The remaining notes are on the crystal's structure and ground state.", "The ground state's band edges weren't searched for again with spin–orbit coupling, so its gap with that may be too wide.", "Without spin–orbit coupling, a narrow gap in r²SCAN of a compound of Sb, Te, Hg or Tl can be too wide as well as too narrow."]}, "run_times": {"this_property": ["r²SCAN single point with band energies, 6 runs (24 atoms, 60 k-points): from 41 s (bands at 39 k-points) to 3.3 min (bands at 320 k-points) on 16 vCPUs (AMD EPYC), summing to 14 min.", "BoltzTraP2, band interpolation and Boltzmann transport (24 atoms, 7 bands, 802 irreducible k-points): 27 s on 4 vCPUs (AMD EPYC).", "Together these used 3.8 vCPU-hours."]}}